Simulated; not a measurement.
{"series": "Ions by the loss of NH2 from GeClₙ(NH2)2, in the gas", "what_changes": "the number of Cl ligands, n", "about": "These values are gathered from the members' own records, and the series may have further members that aren't given here. A pair of members is compared in the methods that have both. The methods disagree on it if two put it in opposite orders, each by more than any stated margin, and it's otherwise too close to tell if one is within that margin. Signs are counted likewise. A percentage is null where the mean size is within the margin. Agreement between methods doesn't show that they're right.", "quantities": [{"quantity": "the threshold at 0 K of dissociative attachment, with the electron on what is lost, in eV", "methods_and_checks": ["A threshold is the least energy that an electron has to bring for the parts at rest, with no barrier or resonance calculated, and a negative one means that the step gives out energy. Single points in PySCF, in a triple-zeta basis with diffuse functions (quadruple zeta for CCSD(T)), on ωB97X-D3(BJ) structures, with a shared spin–orbit shift and, unless the value is vertical, zero-point energy. A member may never have been made. Each ion has the lowest form that any start reached. Other isomers weren't searched for, and may lie lower. Thresholds of attachment aren't checked against measurements."], "members": [{"member": "e⁻ + Ge(NH2)2 → Ge(NH2) + NH2⁻", "ωB97M-V": 2.93, "PBE0-D3(BJ)": 2.96, "r²SCAN-D4": 2.91, "B2GP-PLYP-D3(BJ)": 2.94, "CCSD(T)": 2.89}, {"member": "e⁻ + GeCl(NH2)2 → GeCl(NH2) + NH2⁻", "ωB97M-V": 0.71, "PBE0-D3(BJ)": 0.93, "r²SCAN-D4": 0.93, "B2GP-PLYP-D3(BJ)": 0.78, "CCSD(T)": 0.71}, {"member": "e⁻ + GeCl2(NH2)2 → GeCl2(NH2) + NH2⁻", "ωB97M-V": 2.93, "PBE0-D3(BJ)": 2.93, "r²SCAN-D4": 2.8, "B2GP-PLYP-D3(BJ)": 2.97, "CCSD(T)": 3.0}], "agreement": {"margin": 0.05, "all methods": {"on_each_member's_sign": {"agree": 3, "disagree": 0}, "on_each_pair's_order": {"agree": 2, "disagree": 1}}, "PBE0-D3(BJ) against ωB97M-V": {"on_each_member's_sign": {"agree": 3, "disagree": 0}, "on_each_pair's_order": {"agree": 2, "disagree": 0, "too_close_to_tell": 1}, "mean_difference": 0.0833, "mean_absolute_difference_as_percent_of_the_mean_size": 3.8, "mean_absolute_difference_in_changes_between_members_as_percent_of_their_mean_size": 9.9}, "r²SCAN-D4 against ωB97M-V": {"on_each_member's_sign": {"agree": 3, "disagree": 0}, "on_each_pair's_order": {"agree": 2, "disagree": 0, "too_close_to_tell": 1}, "mean_difference": 0.0233, "mean_absolute_difference_as_percent_of_the_mean_size": 5.6, "mean_absolute_difference_in_changes_between_members_as_percent_of_their_mean_size": 15.8}, "B2GP-PLYP-D3(BJ) against ωB97M-V": {"on_each_member's_sign": {"agree": 3, "disagree": 0}, "on_each_pair's_order": {"agree": 2, "disagree": 0, "too_close_to_tell": 1}, "mean_difference": 0.04, "mean_absolute_difference_as_percent_of_the_mean_size": 1.8, "mean_absolute_difference_in_changes_between_members_as_percent_of_their_mean_size": 2.7}, "CCSD(T) against ωB97M-V": {"on_each_member's_sign": {"agree": 3, "disagree": 0}, "on_each_pair's_order": {"agree": 2, "disagree": 0, "too_close_to_tell": 1}, "mean_difference": 0.01, "mean_absolute_difference_as_percent_of_the_mean_size": 1.7, "mean_absolute_difference_in_changes_between_members_as_percent_of_their_mean_size": 5.0}}}, {"quantity": "the threshold at 0 K of dissociative ionisation, in eV", "methods_and_checks": ["A threshold is the least energy that an electron has to bring for the parts at rest, with no barrier or resonance calculated, and a negative one means that the step gives out energy. Single points in PySCF, in a triple-zeta basis with diffuse functions (quadruple zeta for CCSD(T)), on ωB97X-D3(BJ) structures, with a shared spin–orbit shift and, unless the value is vertical, zero-point energy. A member may never have been made. Each ion has the lowest form that any start reached. Other isomers weren't searched for, and may lie lower. The check that follows covers only the members that are marked as within it. On 16 measured thresholds of dissociative ionisation (of halomethanes, three hydrides and three carbonyls), ωB97M-V is off by a mean of 0.25 eV (2.1%), which passes the limit of 3% that was set beforehand, as do its trends."], "members": [{"member": "e⁻ + Ge(NH2)2 → Ge(NH2)⁺ + NH2 + 2 e⁻", "ωB97M-V": 10.36, "PBE0-D3(BJ)": 10.39, "r²SCAN-D4": 10.42, "B2GP-PLYP-D3(BJ)": 10.39, "CCSD(T)": 10.45}, {"member": "e⁻ + GeCl(NH2)2 → GeCl(NH2)⁺ + NH2 + 2 e⁻", "ωB97M-V": 10.89, "PBE0-D3(BJ)": 10.88, "r²SCAN-D4": 10.84, "B2GP-PLYP-D3(BJ)": 10.89, "CCSD(T)": 10.97}, {"member": "e⁻ + GeCl2(NH2)2 → GeCl2(NH2)⁺ + NH2 + 2 e⁻", "ωB97M-V": 11.28, "PBE0-D3(BJ)": 11.19, "r²SCAN-D4": 11.14, "B2GP-PLYP-D3(BJ)": 11.25, "CCSD(T)": 11.34}], "agreement": {"margin": 0.05, "all methods": {"on_each_member's_sign": {"agree": 3, "disagree": 0}, "on_each_pair's_order": {"agree": 3, "disagree": 0}}, "PBE0-D3(BJ) against ωB97M-V": {"on_each_member's_sign": {"agree": 3, "disagree": 0}, "on_each_pair's_order": {"agree": 3, "disagree": 0}, "mean_difference": -0.0233, "mean_absolute_difference_as_percent_of_the_mean_size": 0.4, "mean_absolute_difference_in_changes_between_members_as_percent_of_their_mean_size": 13.0}, "r²SCAN-D4 against ωB97M-V": {"on_each_member's_sign": {"agree": 3, "disagree": 0}, "on_each_pair's_order": {"agree": 3, "disagree": 0}, "mean_difference": -0.0433, "mean_absolute_difference_as_percent_of_the_mean_size": 0.8, "mean_absolute_difference_in_changes_between_members_as_percent_of_their_mean_size": 21.7}, "B2GP-PLYP-D3(BJ) against ωB97M-V": {"on_each_member's_sign": {"agree": 3, "disagree": 0}, "on_each_pair's_order": {"agree": 3, "disagree": 0}, "mean_difference": 0.0, "mean_absolute_difference_as_percent_of_the_mean_size": 0.2, "mean_absolute_difference_in_changes_between_members_as_percent_of_their_mean_size": 6.5}, "CCSD(T) against ωB97M-V": {"on_each_member's_sign": {"agree": 3, "disagree": 0}, "on_each_pair's_order": {"agree": 3, "disagree": 0}, "mean_difference": 0.0767, "mean_absolute_difference_as_percent_of_the_mean_size": 0.7, "mean_absolute_difference_in_changes_between_members_as_percent_of_their_mean_size": 3.3}}}, {"quantity": "the threshold at 0 K of dissociative attachment, with the electron on what remains, in eV", "methods_and_checks": ["A threshold is the least energy that an electron has to bring for the parts at rest, with no barrier or resonance calculated, and a negative one means that the step gives out energy. Single points in PySCF, in a triple-zeta basis with diffuse functions (quadruple zeta for CCSD(T)), on ωB97X-D3(BJ) structures, with a shared spin–orbit shift and, unless the value is vertical, zero-point energy. A member may never have been made. Each ion has the lowest form that any start reached. Other isomers weren't searched for, and may lie lower. Thresholds of attachment aren't checked against measurements."], "members": [{"member": "e⁻ + Ge(NH2)2 → Ge(NH2)⁻ + NH2", "ωB97M-V": 3.44, "PBE0-D3(BJ)": 3.22, "r²SCAN-D4": 3.1, "B2GP-PLYP-D3(BJ)": 3.43, "CCSD(T)": 3.38}, {"member": "e⁻ + GeCl(NH2)2 → GeCl(NH2)⁻ + NH2", "ωB97M-V": 0.88, "PBE0-D3(BJ)": 0.9, "r²SCAN-D4": 0.86, "B2GP-PLYP-D3(BJ)": 0.94, "CCSD(T)": 0.92}, {"member": "e⁻ + GeCl2(NH2)2 → GeCl2(NH2)⁻ + NH2", "ωB97M-V": 0.46, "PBE0-D3(BJ)": 0.5, "r²SCAN-D4": 0.39, "B2GP-PLYP-D3(BJ)": 0.55, "CCSD(T)": 0.6}], "agreement": {"margin": 0.05, "all methods": {"on_each_member's_sign": {"agree": 3, "disagree": 0}, "on_each_pair's_order": {"agree": 3, "disagree": 0}}, "PBE0-D3(BJ) against ωB97M-V": {"on_each_member's_sign": {"agree": 3, "disagree": 0}, "on_each_pair's_order": {"agree": 3, "disagree": 0}, "mean_difference": -0.0533, "mean_absolute_difference_as_percent_of_the_mean_size": 5.9, "mean_absolute_difference_in_changes_between_members_as_percent_of_their_mean_size": 8.7}, "r²SCAN-D4 against ωB97M-V": {"on_each_member's_sign": {"agree": 3, "disagree": 0}, "on_each_pair's_order": {"agree": 3, "disagree": 0}, "mean_difference": -0.143, "mean_absolute_difference_as_percent_of_the_mean_size": 9.0, "mean_absolute_difference_in_changes_between_members_as_percent_of_their_mean_size": 10.7}, "B2GP-PLYP-D3(BJ) against ωB97M-V": {"on_each_member's_sign": {"agree": 3, "disagree": 0}, "on_each_pair's_order": {"agree": 3, "disagree": 0}, "mean_difference": 0.0467, "mean_absolute_difference_as_percent_of_the_mean_size": 3.3, "mean_absolute_difference_in_changes_between_members_as_percent_of_their_mean_size": 3.4}, "CCSD(T) against ωB97M-V": {"on_each_member's_sign": {"agree": 3, "disagree": 0}, "on_each_pair's_order": {"agree": 3, "disagree": 0}, "mean_difference": 0.04, "mean_absolute_difference_as_percent_of_the_mean_size": 5.0, "mean_absolute_difference_in_changes_between_members_as_percent_of_their_mean_size": 6.7}}}]}